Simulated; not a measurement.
{"step": "CH3N(CH3)CHCHN(CH3)CH3* + O* → CH3N(CH3)CHCN(CH3)CH3* + OH*", "face": "Co(0001)", "about": "Part of a network of reactions for the thermal atomic layer deposition of Co on itself. The slab was cut from the crystal at rev-vdW-DF2's lattice (a = 2.478, c = 4.003 Å), and is 6.0 Å thick, with its lowest 50% of atoms held. It's a magnet in rev-vdW-DF2, with up to 1.7 μB on an atom, and the learned potentials that proposed its structures take no spin. In rev-vdW-DF2's tests of this slab with Cl, CO and an adatom, a finer k-mesh than the energies' moved an energy of adsorption by up to 0.02 eV (1.2%), a wider cell (where the site was the same) by 0.01 eV (0.7%), and more held layers by 0.02 eV (0.9%), where the percentages are of those energies' mean size. r²SCAN+rVV10 makes the clean slab a stronger magnet than rev-vdW-DF2 does (1.80 μB an atom against 1.67), and can stand apart on it: counted from CH₄ and H₂, it puts a C atom 0.67 eV higher, against at most 0.13 on the pure metals without spin.", "method": "Plane-wave PAW DFT in our DFT code. rev-vdW-DF2 made the structures and vibrations, from starts that learned potentials proposed, and r²SCAN+rVV10, optB88-vdW and RPBE are single points on those structures. optB88-vdW is close kin to rev-vdW-DF2, so their agreement shows little, and RPBE has no dispersion, so it binds large fragments too weakly. A star marks what is adsorbed. Each fragment is alone in its cell on a clean face, where a film that grows is crowded and rough. Energies are electronic, with no zero-point energy unless they say so. The slab is Co64, with its lowest 32 atoms held, in a cell of 0.85 nm² by 25 Å, with a dipole correction. Its k-mesh is 2×2 shifted for structures and 3×3 shifted for energies, which are extrapolated from a Gaussian smearing of 0.2 eV. Each energy had a search for lower electronic states. rev-vdW-DF2's also tested for a magnet, and the other methods have spin only where it found one. Wavenumbers are with the slab held still, so by the reduced mass the stretch of a bond to one of its atoms is too low, by up to about half where that atom is much the lighter. Reactants and products are each at their lowest found, and apart, from runs that aren't among those timed here. Atoms count as bonded within 1.22 times the sum of their covalent radii plus 0.1 Å, and hollows of different stacking aren't told apart.", "search": "The learned potential PET-MAD began 18 scans and 40 guesses with the bonds half made, and refined the lowest, which it also tried at 24 other places. Another learned potential climbed from 32 copies of the lowest tops. DFT tried 3 of the lowest paths, and a lower one may exist. Moves between sites and conformers are taken to be faster than the step. One calculator jumped between all these structures, which is the likely cause of any warning on its trajectory's energy.", "known_errors": ["Against 15 barriers of small molecules on Ru, Rh, Ir and NiAl, derived from measurements (three are those of functionals that match molecular beams, one of them RPBE), the mean absolute error was 0.41 eV (46% of the mean size) in rev-vdW-DF2, 0.50 (55%) in r²SCAN+rVV10, 0.35 (39%) in optB88-vdW and 0.16 (18%) in RPBE. On average rev-vdW-DF2 put the 7 from the gas 0.56 eV (77%) too low, the 5 splittings on the surface 0.29 eV (31%) too low and the 3 recombinations 0.28 eV (22%) too high. In rev-vdW-DF2, 29 differences between them of over 0.2 eV (0.87 on average) were 58% off, and 86% had the right sign. So rev-vdW-DF2 missed our pass mark (0.2 eV and 25%, with differences under 50% off and 85% right in sign). RPBE met it. Trends between faces are barely tested. No measured case had a halogen, a precursor or a large ligand, or was on Mo or a silicide.", "A random 162 steps were searched again on PET-MAD alone, about three times as hard and from another seed. In rev-vdW-DF2 its top was over 0.1 eV lower (about 14% of a typical barrier) in 24, and that much higher in 11. Only 10 of the lower ones were converged saddles that lead to the products, and those were at most 0.5 eV lower.", "As a test of the program alone, VASP made r²SCAN+rVV10 single points on the same structures for 1099 steps of smaller fragments without spin. Its barriers differed from our DFT code's by a mean 0.004 eV (0.6% of their mean size), and by at most 0.03."], "outcome": "The top is a saddle that was converged on DFT's forces, with a negative curvature along its mode. DFT relaxations from its two sides gave the structures before and after it. Those could stop at 0.05 eV/Å, so either may be a shelf and no true minimum.", "top_above_the_reactants_eV": {"rev-vdW-DF2": 0.93, "r²SCAN+rVV10": 0.78, "optB88-vdW": 0.96, "RPBE": 0.97, "range": "0.19 eV, 21% of their mean size (0.18 eV without RPBE)"}, "reaction_energy_eV": {"rev-vdW-DF2": -0.01, "r²SCAN+rVV10": -0.2, "optB88-vdW": 0.0, "RPBE": -0.02, "range": "0.20 eV, of values near zero (0.20 eV without RPBE)", "signs": "too near zero to tell"}, "rates": {"about": "By transition-state theory, at kT/h over the highest in free energy of the top and the two sides, with no tunnelling, diffusion or count of equivalent paths. Where two fragments meet, a constant is per site, and is to be multiplied by both coverages. The adsorbate's atoms vibrate harmonically on a rigid slab, with imaginary modes and those under 50 cm⁻¹ raised to that, which understates the entropy of what is loosely bound.", "°C": [200, 300, 400], "forward": {"rev-vdW-DF2_zero_point_change_to_the_top_eV": -0.13, "rev-vdW-DF2_prefactor_over_the_top_at_300_°C_per_s": "7.6e+12", "log10_rate_constant_per_s": {"rev-vdW-DF2": [4.2, 5.8, 6.9], "r²SCAN+rVV10": [5.9, 7.1, 8.1], "optB88-vdW": [4.0, 5.6, 6.7], "RPBE": [3.9, 5.5, 6.7], "range": [2.0, 1.6, 1.4], "range_without_RPBE": [1.9, 1.5, 1.4]}}, "backward": {"rev-vdW-DF2_zero_point_change_to_the_top_eV": -0.1, "rev-vdW-DF2_prefactor_over_the_top_at_300_°C_per_s": "3.5e+12", "log10_rate_constant_per_s": {"rev-vdW-DF2": [3.5, 5.1, 6.2], "r²SCAN+rVV10": [3.2, 4.8, 5.9], "optB88-vdW": [3.4, 5.0, 6.1], "RPBE": [3.1, 4.7, 5.9], "range": [0.4, 0.4, 0.3], "range_without_RPBE": [0.3, 0.3, 0.3]}}}, "in_rev-vdW-DF2": {"apart": {"CH3N(CH3)CHCHN(CH3)CH3*": "N to 1 Co (×2); C to 1 Co; C to 2 Co; H to 1 Co", "O*": "O to 3 Co", "CH3N(CH3)CHCN(CH3)CH3*": "N to 1 Co (×2); C to 3 Co; C to 1 Co", "OH*": "O to 3 Co"}, "along_the_path": {"before": {"eV_against_the_top_on_the_structures_mesh": -0.79, "parting_C12–H13_Å": 1.1, "forming_H13–O23_Å": 2.1, "bonded": "N to 1 Co (×2); C to 1 Co; C to 2 Co; O to 3 Co"}, "top": {"eV_against_the_top_on_the_structures_mesh": 0.0, "parting_C12–H13_Å": 1.5, "forming_H13–O23_Å": 1.24, "bonded": "N to 1 Co (×2); C to 1 Co; C to 2 Co; H to 1 Co; O to 3 Co"}, "after": {"eV_against_the_top_on_the_structures_mesh": -0.38, "parting_C12–H13_Å": 2.41, "forming_H13–O23_Å": 0.99, "bonded": "N to 1 Co (×2); C to 1 Co; C to 3 Co; O to 2 Co"}}, "at_the_top": {"bonds_to_the_slab_Å": {"N5–Co(s)": [2.16], "C10–Co(s)": [2.08], "C12–Co(s)": [2.06, 2.15], "H13–Co(s)": [1.79], "N14–Co(s)": [2.1], "O23–Co(s)": [1.91, 1.94, 2.15]}, "own_bonds_Å": {"C1–N5": 1.49, "N5–C6": 1.48, "N5–C10": 1.47, "C10–C12": 1.42, "C12–N14": 1.46, "N14–C15": 1.48, "N14–C19": 1.48, "H13–O23": 1.24}, "bader_charge_e": -1.13, "bader_charges_e": {"C1": 0.27, "N5": -0.94, "C6": 0.28, "C10": 0.14, "C12": -0.09, "N14": -0.96, "C15": 0.3, "C19": 0.29, "O23": -1.04}, "work_function_eV": {"clean": 5.21, "with_it": 3.46}, "d_band_centre_of_the_bonded_atoms_when_clean_eV": -1.39, "moment_of_the_cell_μB": {"clean": 106.89, "with_it": 106.19}, "largest_move_of_a_slab_atom_Å": 0.17, "wavenumbers_cm-1": "1451i 95 106 113 143 181 185 187 220 233 258 280 305 319 333 341 354 379 408 444 468 489 503 535 578 761 803 866 962 973 997 1005 1070 1075 1126 1136 1140 1151 1154 1205 1217 1248 1367 1373 1378 1392 1402 1407 1413 1420 1424 1430 1434 1439 1446 1464 2842 2872 2879 2887 2897 2939 2962 2983 2993 2999 3007 3012 3078", "structure_Å": "C1 0.00 0.00 3.19; H2 -0.16 0.42 4.20; H3 0.87 -0.67 3.20; H4 -0.88 -0.57 2.87; N5 0.30 1.10 2.23; C6 1.53 1.75 2.72; H7 1.39 2.07 3.78; H8 1.76 2.66 2.12; H9 2.37 1.06 2.65; C10 -0.77 2.11 2.13; H11 -0.63 2.93 2.84; C12 -2.07 1.70 1.72; H13 -2.26 0.21 1.72; N14 -3.25 2.44 2.15; C15 -4.22 1.58 2.85; H16 -4.41 0.66 2.28; H17 -3.84 1.31 3.85; H18 -5.17 2.13 2.95; C19 -3.02 3.65 2.96; H20 -2.30 4.32 2.45; H21 -3.98 4.19 3.05; H22 -2.64 3.39 3.96; O23 -2.32 -0.99 1.38; Co(s) 0.31 0.59 0.13; Co(s) -1.01 2.72 0.16; Co(s) -2.29 0.63 -0.03; Co(s) -3.56 2.75 0.10; Co(s) -3.57 -1.58 0.08; Co(s) -1.01 -1.58 0.08"}}, "run_times": ["a search for a fragment's poses with the learned potential PET-MAD (86 atoms): 504 s on 16 vCPUs (AMD EPYC).", "a search for a step's saddles with the learned potential PET-MAD (87 atoms): 2,037 s on 16 vCPUs (AMD EPYC).", "rev-vdW-DF2 search for a saddle and its ends in our DFT code, with the learned potential PET-MAD choosing the steps, 2 runs (87 atoms): 650 to 1,112 s each on 16 vCPUs (AMD EPYC, Intel Xeon).", "rev-vdW-DF2 relaxation of a slab in our DFT code (64 atoms): 82 s on 16 vCPUs (Intel Xeon).", "rev-vdW-DF2 single point on a slab in our DFT code, with a search for lower electronic states, 3 runs (64 to 87 atoms): 125 to 958 s each on 16 vCPUs (AMD EPYC, Intel Xeon).", "r²SCAN+rVV10 single point on a slab in our DFT code, with a search for lower electronic states, 2 runs (64 to 87 atoms): 301 to 703 s each on 16 vCPUs (AMD EPYC, Intel Xeon).", "optB88-vdW single point on a slab in our DFT code, with a search for lower electronic states, 2 runs (64 to 87 atoms): 136 to 628 s each on 16 vCPUs (AMD EPYC, Intel Xeon).", "RPBE single point on a slab in our DFT code, with a search for lower electronic states, 2 runs (64 to 87 atoms): 103 to 505 s each on 16 vCPUs (AMD EPYC, Intel Xeon).", "searches for saddles and their ends with a learned potential, and not DFT (87 atoms): 18 s on one shared H100.", "rev-vdW-DF2 force constants of an adsorbate by finite differences in our DFT code, 4 runs (87 atoms): 941 to 2,491 s each on 16 vCPUs (AMD EPYC, Intel Xeon)."]}